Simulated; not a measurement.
{"formula": "SrBiFeTiO6", "space_group": "R3", "property": "effective masses", "method": {"name": "r²SCAN+U without spin–orbit coupling or phonons, as the bare bands' conductivity masses, averaged over each edge's carriers at 300 K", "program": "The DFT code and BoltzTraP2 26.3.1"}, "notes": ["A carrier's mass is the harmonic mean over directions.", "The distance to the next band is the least at one k-point, among the states within 0.1 eV of the edge.", "The masses are averaged over magnetic domains.", "Spin–orbit coupling on its heavy atoms can change the masses markedly.", "The moments are held in their order, which a real crystal may have lost at 300 K. Another order, even of nearly the same energy, can halve or double a heavy mass.", "These masses can depend strongly on the U, and with the same U two codes differed by a quarter in one of our tests. Real carriers in such a crystal may hop as small polarons, which are left out.", "The remaining notes are on the crystal's structure and ground state.", "In our tests on oxides, the gap in r²SCAN with a U missed measured ones by 0.5 eV on average, and was about as often too wide as too narrow.", "r²SCAN+U can choose the wrong magnetic order, or give one to a crystal that really has none."], "caution": "Some of these results are doubtful; see the notes after them.", "structure": {"cell": {"a": 5.59, "c": 13.739}, "sites": [["Sr", "3a", 0, 0, 0], ["Bi", "3a", 0, 0, 0.475], ["Fe", "3a", 0, 0, 0.7575], ["Ti", "3a", 0, 0, 0.2496], ["O", "9b", 0.0209, 0.558, 0.0221], ["O", "9b", 0.1142, 0.3377, 0.8492]], "relaxed_in": "r²SCAN+U (U = 2.5 eV on Fe and 1.4 eV on Ti)", "starting_structure": "a calculated one from the Materials Project"}, "values": {"electron_mass_mₑ": 7.6, "electron_masses_by_direction_mₑ": {"in the ab plane": 6.3, "along c": 14}, "electron_density_of_states_mass_mₑ": 11, "effective_density_of_conduction_states_at_300_K_per_cm3": 9.4e+20, "distance_to_the_next_conduction_band_of_its_spin_eV": 0.0, "hole_mass_mₑ": 3.9, "hole_masses_by_direction_mₑ": {"in the ab plane": 3.1, "along c": 7.9}, "hole_density_of_states_mass_mₑ": 8.5, "effective_density_of_valence_states_at_300_K_per_cm3": 6.2e+20, "distance_to_the_next_valence_band_of_its_spin_eV": 0.01}, "ground_state": {"method": "r²SCAN+U", "program": "dft", "energy_above_hull_meV_per_atom": 21, "magnetic_order": "antiferromagnetic"}, "notes_on_the_results": {"notes": ["HSE06 puts a band edge in another valley, so the masses may differ from these.", "The magnetic cell is twice as large as the crystal's primitive cell. That folds the bands, so the next band can be the same one, brought from another wavevector."], "on_the_method": {"known_error": "We have no test on magnets or on bands as narrow as its electrons' and holes', whose masses depend strongly on the functional and the U, and whose real carriers often hop as small polarons."}}, "run_times": {"this_property": ["r²SCAN+U single point with band energies, 6 runs (20 atoms, 200 k-points, spin-polarised): from 45 s (bands at 1 k-point) to 2.9 min (bands at 294 k-points) on 16 vCPUs, summing to 11 min.", "BoltzTraP2, band interpolation and Boltzmann transport (20 atoms, 14 bands, 579 irreducible k-points): 20 s on 4 vCPUs (AMD EPYC).", "Together these used 2.9 vCPU-hours."]}}